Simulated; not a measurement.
{"formula": "ErNiGe3", "space_group": "Cmmm", "property": "relaxed structure and formation energy", "method": {"name": "r²SCAN", "program": "our DFT code", "known_error": "On compounds of trivalent lanthanides with 4f in the core in our tests, it missed measured volumes by 1.5% and five formation enthalpies by 0.1 eV per atom on average. Its competing phases and elements may have used one too. Put on one zero, their energies agreed within 0.13 meV per atom in nine of ten, but about one magnetic run in fifty ended in another state."}, "notes": ["A learned potential took the relaxation's first steps, and DFT finished it. No distortion of lower symmetry was looked for, except any that an order of spins or orbitals brings, so the crystal may be unstable against one.", "The hull is built from a list of measured and predicted phases of these elements, in the same method. Most of those were relaxed by a learned potential and then loosely by DFT, which in a few left the potential's cell as it was.", "The states at the Fermi level are averaged over about 0.1 eV.", "A label such as Ge1 counts that element's sites, in the structure's order.", "The formation energy is relative to hcp Er (taken without spin, though weak 5d moments would lower it by about 20 meV per atom), ferromagnetic fcc Ni and diamond Ge.", "Er is calculated as trivalent, with its 4f electrons held in the core, so their moment and levels are left out. Its PAW file is pslibrary's, regenerated with an added f projector that was set by agreement with VASP.", "Holding 4f in the core leaves false steps in formation energy from one lanthanide to the next. The energy above the hull mostly cancels these steps. A frozen 4f shell overstates the lanthanides' contraction. In our r²SCAN tests against measured cells, insulators' volumes were typically 2% too large with Pr or Nd and 1 to 2% too small with Dy to Tm, against 0.5% too large with Y, La or Lu."], "values": {"formation_energy_eV_per_atom": -0.59, "energy_above_hull_meV_per_atom": 0, "band_gap_eV": 0.0, "states_at_fermi_level_per_eV_per_atom": 0.25, "unenhanced_sommerfeld_coefficient_mJ_per_K2_per_mol_of_atoms": 0.58, "density_g_per_cm3": 8.41, "volume_Å3_per_atom": 17.54, "magnetic_order_without_4f_moments": "none", "dimensions_of_bonding": 3, "is_polar": false, "nearest_neighbours_Å": {"Ni–Ge": 2.26, "Er–Ge": 3.04}, "neighbours": {"Er": "10 Ge (4 at 3.04, 4 at 3.12 and 2 at 3.18 Å) and 4 Ni at 3.12 Å", "Ni": "5 Ge (1 at 2.26 and 4 at 2.32 Å) and 4 Er at 3.12 Å", "Ge1": "2 Ni at 2.32 Å, 1 Ge at 2.46 Å and 2 Er at 3.12 Å [4 more Ge at 2.86 Å]", "Ge2": "2 Ni at 2.32 Å, 1 Ge at 2.47 Å and 2 Er at 3.12 Å [4 more Ge at 2.86 Å]", "Ge3": "1 Ni at 2.26 Å, 2 Ge at 2.48 Å and 6 Er (4 at 3.04 and 2 at 3.18 Å)"}, "lowest_mixture_of_other_formulas": [{"formula": "ErNiGe2", "space_group": "Immm", "share_of_atoms": 0.8, "formation_energy_eV_per_atom": -0.726, "structure_is_from": "the Materials Project"}, {"formula": "Ge", "share_of_atoms": 0.2}], "energy_above_that_mixture_meV_per_atom": -9}, "structure": {"cell": {"a": 4.053, "b": 21.402, "c": 4.043}, "sites": [["Er", "4i", 0, 0.1684, 0], ["Ni", "4j", 0, 0.3892, 0.5], ["Ge", "4i", 0, 0.4426, 0], ["Ge", "4j", 0, 0.0576, 0.5], ["Ge", "4j", 0, 0.2834, 0.5]], "relaxed_in": "r²SCAN", "before_relaxation": {"source": "a calculated one from the Materials Project", "space_group": "Cmmm", "cell": {"a": 4.093, "b": 21.565, "c": 4.071}, "sites": [["Er", "4i", 0, 0.169, 0], ["Ni", "4j", 0, 0.3888, 0.5], ["Ge", "4i", 0, 0.4426, 0], ["Ge", "4j", 0, 0.0576, 0.5], ["Ge", "4j", 0, 0.2831, 0.5]]}}, "notes_on_the_results": {"notes": ["Learned potentials relaxed some other structures of this formula and put them higher, and DFT didn't calculate them. The nearest is in space group I4mm, and is estimated to lie about 115 meV per atom higher.", "The relaxed crystal is itself among the listed phases, one from the Materials Project, and the Materials Project or the COD lists a sample in its space group.", "No lower state came from starting with parallel or opposed spins."]}, "run_times": {"relaxation_and_ground_state": ["The learned potential PET-OMat, first guess at the structure, which DFT may not use (10 atoms): 7 s on 4 vCPUs (AMD EPYC).", "Our DFT code, r²SCAN single point, 10 runs (10 atoms): from 13 s (270 k-points, light settings) to 46 s (560 k-points) on 4 vCPUs (AMD EPYC), summing to 4.0 min.", "Our DFT code, r²SCAN single point, 4 runs (20 atoms, spin-polarised, light settings): from 18 s (100 k-points) to 27 s (135 k-points) on 16 vCPUs (AMD EPYC), summing to 92 s.", "Our DFT code, r²SCAN relaxation (10 atoms, 243 k-points, 6 steps): 15 s on 16 vCPUs (AMD EPYC).", "Our DFT code, r²SCAN single point with band energies (10 atoms, 240 k-points, bands at 212 k-points): 15 s on 16 vCPUs (AMD EPYC).", "Together these used 49 vCPU-minutes."]}}